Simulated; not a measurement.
{"formula": "KHgSnBr5", "space_group": "C2/c", "property": "electric field gradients and quadrupole couplings", "method": {"name": "r²SCAN+rVV10", "program": "dft", "known_error": "These runs use's own PAW data, which differ from the ground state's."}, "notes": ["The gradients are for atoms at rest. Vzz is the tensor's principal value of largest size. A coupling is the size of eQVzz/h, for the isotope's tabulated quadrupole moment Q (Stone, IAEA, INDC(NDS)-0833, 2021). A site's number counts its element's sites in the structure's order.", "Spin–orbit coupling is left out, which can move the gradients at and beside Hg and Sn. In our tests it moved some heavy elements' by next to nothing, and Bi's in Bi₂Se₃ by over half.", "We haven't compared a gradient at Hg with measurement, so the known error doesn't cover it.", "The remaining notes are on the crystal's structure and ground state.", "The gap of a halide in r²SCAN+rVV10 is typically 25 to 35% too narrow, by our tests."], "values": {"sites": {"K": {"Vzz_1e21_V_per_m2": 1.62, "asymmetry": 0.01, "isotope": "39K", "quadrupole_coupling_size_MHz": 2.36, "highest_NQR_line_MHz": 1.18}, "Hg": {"Vzz_1e21_V_per_m2": -9.82, "asymmetry": 0.45, "Vzz_axis": "at 39° to its shortest bond (to Br)", "isotope": "201Hg", "quadrupole_coupling_size_MHz": 91.9, "highest_NQR_line_MHz": 47.5}, "Sn": {"Vzz_1e21_V_per_m2": -7.7, "asymmetry": 0.09}, "Br1": {"Vzz_1e21_V_per_m2": 17.1, "asymmetry": 0.69, "isotope": "79Br", "quadrupole_coupling_size_MHz": 128, "highest_NQR_line_MHz": 68.8}, "Br2": {"Vzz_1e21_V_per_m2": 27.2, "asymmetry": 0.47, "isotope": "79Br", "quadrupole_coupling_size_MHz": 203, "highest_NQR_line_MHz": 105}, "Br3": {"Vzz_1e21_V_per_m2": 25.5, "asymmetry": 0.41, "isotope": "79Br", "quadrupole_coupling_size_MHz": 190, "highest_NQR_line_MHz": 97.8}}}, "structure": {"cell": {"a": 9.45, "b": 12.609, "c": 10.409, "beta": 112.94}, "sites": [["K", "4e", 0, 0.3545, 0.25], ["Hg", "4e", 0, 0.6821, 0.25], ["Sn", "4a", 0, 0, 0], ["Br", "4e", 0, 0.0968, 0.25], ["Br", "8f", 0.1352, 0.212, 0.6134], ["Br", "8f", 0.1774, 0.4405, 0.9601]], "relaxed_in": "r²SCAN+rVV10", "starting_structure": "a calculated one from the Alexandria database"}, "ground_state": {"method": "r²SCAN+rVV10", "program": "dft", "energy_above_hull_meV_per_atom": 79, "magnetic_order": "none"}, "run_times": {"this_property": ["r²SCAN+rVV10 single point with electric field gradients (16 atoms, 84 k-points): 60 s on 4 vCPUs (Intel Xeon)."]}}